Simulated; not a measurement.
{"formula": "V(CO3)2", "space_group": "I-42d", "property": "a calculation that gave no result", "of": {"calculation": "magnetocrystalline anisotropy", "settings": {"functional": "r2SCAN", "self-consistent": false}}, "method": {"name": "magnetocrystalline anisotropy, for the crystal as relaxed in r²SCAN+U (U = 1 eV on V)", "program": "dft"}, "notes": ["The remaining notes are on the crystal's structure and ground state.", "r²SCAN+U can choose the wrong magnetic order, or give one to a crystal that really has none.", "A U can give moments to a compound with one d electron that really has none, as it does the metal SrVO₃, and VO₂, whose ions really pair."], "caution": "The crystal's structure or ground state is in some doubt; see the notes after the results.", "structure": {"cell": {"a": 9.779, "c": 8.969}, "sites": [["V", "8d", 0.2134, 0.25, 0.125], ["C", "16e", 0.0507, 0.202, 0.8488], ["O", "16e", 0.0673, 0.7009, 0.462], ["O", "16e", 0.0648, 0.2043, 0.9895], ["O", "16e", 0.1554, 0.1961, 0.7626]], "relaxed_in": "r²SCAN+U (U = 1 eV on V)", "starting_structure": "a calculated one from the Alexandria database"}, "ground_state": {"method": "r²SCAN+U", "program": "dft", "energy_above_hull_meV_per_atom": 73, "magnetic_order": "antiferromagnetic"}, "notes_on_the_results": {"notes": ["The anisotropy is not settled, since the spins' response to spin–orbit coupling could not be solved in second variation. Self-consistent runs, which don't need that response, weren't made.", "The remaining notes are on the crystal's structure and ground state.", "Another structure of this formula, one from the Materials Project in space group P2_1/c, lies 20 meV per atom below the crystal."]}, "run_times": {"this_calculation": ["r²SCAN single point with force-theorem magnetic anisotropy, stopped by an error (36 atoms, 32 k-points, spin-polarised): 3.2 min on 16 vCPUs (Intel Xeon).", "r²SCAN single point (36 atoms, 32 k-points, spin-polarised): 81 s on 16 vCPUs (Intel Xeon).", "pymatgen, Ewald sums of magnetic dipoles: 1 s on 4 vCPUs (Intel Xeon).", "Together these used 73 vCPU-minutes."]}}